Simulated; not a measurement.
{"formula": "K3IrO5", "space_group": "P3_121", "property": "relaxed structure and formation energy", "method": {"name": "r²SCAN", "program": "The DFT code, and the DFT code for spin–orbit coupling, in r²SCAN's locally collinear form", "known_error": "On oxides and halides in our tests, it missed measured formation enthalpies by 0.07 eV per atom and volumes by 1% on average. Its competing phases and elements may have used any of our builds. Put on one zero, their energies agreed within 0.13 meV per atom in nine of ten, but about one magnetic run in fifty ended in another state."}, "notes": ["A learned potential took the relaxation's first steps, and DFT finished it. No distortion of lower symmetry was looked for, except any that an order of spins or orbitals brings, so the crystal may be unstable against one.", "The values with spin–orbit coupling rest on a further run, with no atom moved and the spins started along c. All the others leave it out.", "The hull is built from a list of measured and predicted phases of these elements, in the same method. Most of those were relaxed by a learned potential and then loosely by DFT, which in a few left the potential's cell as it was.", "In our tests the cohesive energies of 22 transition metals missed by 0.4 eV per atom on average, and a compound carries its elements' errors in proportion.", "A label such as K1 counts that element's sites, in the structure's order.", "The formation energy is relative to bcc K, fcc Ir and O₂ molecules.", "Its gap is called direct or indirect in the zone of the magnetic cell, which is twice as large as the crystal's primitive cell and folds its bands.", "The magnetic orders were compared without spin–orbit coupling, which is strong on Ir, and can change which is lowest.", "r²SCAN can choose the wrong magnetic order, or give one to a crystal that really has none."], "caution": "Some of these results are doubtful; see the notes after them.", "structure": {"cell": {"a": 6.1, "c": 14.479}, "sites": [["K", "3a", 0.2815, 0, "1/3"], ["K", "6c", 0.0883, 0.3739, 0.9162], ["Ir", "3b", 0.3807, 0, "5/6"], ["O", "3b", 0.6767, 0, "5/6"], ["O", "6c", 0.1538, 0.8473, 0.9245], ["O", "6c", 0.2249, 0.6946, 0.7646]], "relaxed_in": "r²SCAN", "before_relaxation": {"source": "a guess, made by putting other elements into another crystal's structure, and relaxing or resizing it with learned potentials", "space_group": "P3_121", "cell": {"a": 6.12, "c": 14.462}, "sites": [["K", "3a", 0.2855, 0, "1/3"], ["K", "6c", 0.0882, 0.3731, 0.9153], ["Ir", "3b", 0.38, 0, "5/6"], ["O", "3b", 0.6746, 0, "5/6"], ["O", "6c", 0.1494, 0.8458, 0.9238], ["O", "6c", 0.2238, 0.697, 0.7637]]}}, "values": {"formation_energy_eV_per_atom": -1.322, "energy_above_hull_meV_per_atom": 0, "cohesive_energy_eV_per_atom": 3.97, "band_gap_eV": 0.97, "gap_is_direct": false, "least_direct_gap_eV": 1.02, "density_g_per_cm3": 4.16, "volume_Å3_per_atom": 17.28, "magnetic_order": "antiferromagnetic", "kind_of_order_is_decided_in_this_method": true, "net_moment_μB_per_formula_unit": 0.0, "formation_energy_with_spin_orbit_eV_per_atom": -1.33, "band_gap_with_spin_orbit_eV": 0.9, "dimensions_of_bonding": 3, "is_polar": false, "nearest_neighbours_Å": {"Ir–O": 1.8, "K–O": 2.6}, "neighbours": {"K1": "6 O (2 at 2.60, 2 at 2.61 and 2 at 3.05 Å)", "K2": "9 O at 2.69 to 3.43 Å [1 more O at 3.90 Å]", "Ir": "5 O (2 at 1.80, 1 at 1.81 and 2 at 1.90 Å) [IrO₅ trigonal bipyramid]", "O1": "1 Ir at 1.81 Å and 4 K (2 at 2.69 and 2 at 3.05 Å)", "O2": "1 Ir at 1.80 Å and 5 K (3 at 2.60 to 2.71 and 2 at 3.43 Å)", "O3": "1 Ir at 1.90 Å and 5 K at 2.61 to 3.22 Å"}, "shortest_distances_of_other_pairs_Å": {"K–Ir": 3.52, "K–K": 3.55}, "lowest_mixture_of_other_formulas": [{"formula": "K4IrO6", "space_group": "R-3c", "share_of_atoms": 0.611, "formation_energy_eV_per_atom": -1.277, "structure_is_from": "Alexandria"}, {"formula": "K2IrO4", "space_group": "C2/m", "share_of_atoms": 0.389, "formation_energy_eV_per_atom": -1.285, "structure_is_from": "Alexandria"}], "energy_above_that_mixture_meV_per_atom": -42}, "notes_on_the_results": {"notes": ["Another structure of this formula, one from our own calculations in space group C2/m, lies 1 meV per atom below the crystal, which counts as a tie, and has nearly the same volume.", "The relaxed crystal is itself among the listed phases, one built by analogy.", "Without a U, the gap in r²SCAN of a compound with moments on an open d shell can be several times too narrow.", "The two runs' gaps are 0.91 eV with the coupling and 0.98 eV without it, and the gap that is given adds that change to the ground state's own. With the coupling, single spins ended up to 48° from their starting order and axis, so its changes include that.", "With spin–orbit coupling, Ir's spin density can point many ways within each atom, and r²SCAN has no unique form for that. The run with it takes the locally collinear form, which follows the spin's direction at each point. The gap and Ir's spin can depend strongly on that choice, and on the code. The projected form, which is the DFT code's default and takes only the spin along one axis, tends to give narrower gaps, and the multicollinear form wider ones. None is known to be the most accurate. We haven't tested this form's energies or densities of states against another code."]}, "run_times": {"relaxation_and_ground_state": ["The learned potential PET-MAD, first guess at the structure, which DFT may not use (27 atoms): 16 s on 4 vCPUs (AMD EPYC).", "r²SCAN single point, 4 runs (27 atoms): from 16 s (36 k-points, light settings) to 43 s (36 k-points, spin-polarised) on 4 vCPUs (Intel Xeon), summing to 2.1 min.", "r²SCAN single point, 9 runs (spin-polarised): from 21 s (27 atoms, 36 k-points, light settings) to 3.3 min (54 atoms, 54 k-points) on 16 vCPUs (Intel Xeon), summing to 7.4 min.", "r²SCAN relaxation (27 atoms, 50 k-points, spin-polarised, 5 steps): 24 s on 16 vCPUs (Intel Xeon).", "r²SCAN single point with band energies, 2 runs (54 atoms, 54 k-points, spin-polarised): 2.7 min (bands at 20 k-points) and 6.1 min (bands at 73 k-points) on 16 vCPUs (Intel Xeon).", "r²SCAN single point with band energies (54 atoms, 18 k-points, bands at 9 k-points, spin-polarised): 66 s on 16 vCPUs (Intel Xeon).", "r²SCAN+SOC single point with band energies (54 atoms, 18 k-points, bands at 9 k-points, with a search for the band edges over many further k-points): 12 min on 16 vCPUs (Intel Xeon).", "Together these used 8.2 vCPU-hours."]}}